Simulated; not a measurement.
{"formula": "Rb2AuTaTe4", "space_group": "Fddd", "property": "Mössbauer parameters", "of": {"nucleus": "197Au"}, "method": {"name": "r²SCAN+rVV10", "program": "dft", "known_error": "Those of linear gold(I) were 11 to 38% too small, and those of square-planar gold(III) up to 1.9 mm/s off, most of all where the measured one is near zero."}, "notes": ["Spin–orbit coupling is left out, which can move the gradients at and beside Au, Ta and Te. In our tests it moved some heavy elements' by next to nothing, and Bi's in Bi₂Se₃ by over half.", "The remaining notes are on the crystal's structure and ground state.", "Without spin–orbit coupling, a narrow gap in r²SCAN+rVV10 of a compound of Sb, Te, Hg or Tl can be too wide as well as too narrow."], "structure": {"origin_choice": 2, "cell": {"a": 6.14, "b": 14.742, "c": 26.264}, "sites": [["Rb", "16g", 0.125, 0.125, 0.3078], ["Au", "8a", 0.125, 0.125, 0.125], ["Ta", "8b", 0.125, 0.125, 0.625], ["Te", "32h", 0.1103, 0.2703, 0.8151]], "relaxed_in": "r²SCAN+rVV10", "starting_structure": "a calculated one from the Alexandria database"}, "values": {"sites": {"Au": {"isomer_shift_mm_per_s": null, "quadrupole_splitting_mm_per_s": -1.6, "Vzz_1e21_V_per_m2": -15.0, "asymmetry": 0.15, "Vzz_axis": "along a"}}}, "ground_state": {"method": "r²SCAN+rVV10", "program": "dft", "energy_above_hull_meV_per_atom": 4, "magnetic_order": "none"}, "notes_on_the_results": {"notes": ["The parameters are for atoms at rest. Velocities are for the γ ray of 77.3 keV. The splitting has the sign of eQVzz, for the ground level's tabulated quadrupole moment Q of +547 mb (Stone, IAEA, INDC(NDS)-0833, 2021).", "At Au the isomer shift comes out as +0.03 mm/s.", "By Löwdin's projections in the DFT code, Au's d orbitals hold 9.72 electrons, and dxy + dx²−y² − (dxz + dyz)/2 − dz² is +0.05, with z along the axis of Vzz. These counts move charge from anions to cations, so they compare only between sites with like neighbours, and to about 0.03 electron. A positive imbalance makes Vzz more positive, but uneven p orbitals, which aren't counted, often outweigh it.", "The isomer shift is against a source in Pt, from the density at the nucleus by a straight line that is fitted to the measured shifts of 12 sites. It misses those by nearly a fifth of their range, so the shift isn't given as a value."]}, "run_times": {"this_property": ["r²SCAN+rVV10 single point with electric field gradients (16 atoms, 80 k-points): 78 s on 4 vCPUs (Intel Xeon).", "r²SCAN+rVV10 single point (16 atoms, 80 k-points): 37 s on 16 vCPUs (Intel Xeon).", "Together these used 15 vCPU-minutes."]}}